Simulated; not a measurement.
{"formula": "PtGaCrO6", "space_group": "P4_2nm", "property": "lattice thermal conductivity", "of": {"temperature_K": 600}, "method": {"name": "the phonons' Boltzmann equation with three-phonon, four-phonon and isotope scattering but none by electrons or spins, and wave-like tunnelling between branches, on forces from r²SCAN", "program": "The DFT code, phono3py 4.13 and FourPhonon 1.3, with our own scripts for the force constants", "known_error": "In our test of r²SCAN near 300 K on 44 crystals that are bonded in three dimensions, it lay typically 13% above single crystals' measured values and 50% above polycrystals', and one in ten was off by a factor of 2. None of those was a metal or a magnet, or held hydrogen."}, "notes": ["The crystal is taken as perfectly ordered, and any mixing of its elements on one kind of site, as in a solid solution, would usually lower the conductivity, and greatly if their masses differ widely.", "The conductivity is a mean over directions, for the perfect lattice as it is at 0 K, whether or not that survives to this temperature.", "The force constants were fitted to the forces in 78 randomly displaced supercells, without the long-range forces of Born charges, which need a gap.", "The forces are those of the ferromagnetic state that was calculated, at 0 K. Heat that the spins carry is left out, and so is their scattering of phonons. That scattering would lower the lattice's part, above all where the spins are disordered.", "In r²SCAN the crystal has no gap, or one of under 0.1 eV. Heat that electrons carry, which is most of a good metal's, is left out, and so is their scattering of phonons. In our test, InAs, InSb and black phosphorus, whose calculated gaps are under 0.1 eV, came within 13% of their measured conductivities. Cu, TiC and θ-TaN came within 15% of the lattice's part in published calculations that have that scattering, but W was 4 times as high. Al was about 2 to 3.5 times as high as published even without it. TiN, HfN, TaC and NbC, which were checked for their high values, were 4 to 9 times as high as published lattice parts.", "The strongest bonds set the cubic forces' share, which says little of a loosely held atom.", "The carriers' medians are weighted by the heat that each mode carries, and that of the free path needn't be the product of the other two. These medians follow whichever modes still carry the heat, so more scattering can raise them.", "Branches are counted from the lowest at each wavevector.", "The phonons' mesh has 405 wavevectors, and a listed mode's share of the heat is that of all its equivalent wavevectors together. The modes nearest Γ also stand for the longer waves that the mesh misses, so their shares, and those of the lowest frequencies, depend on the mesh.", "Tunnelling between branches is in the conductivity, and is left out of the shares of the heat and of the medians.", "The heat capacity and the diffusivity too are the vibrations' alone.", "The supercells' electrons are smeared by 0.2 eV, which weakens any anomaly that comes from the Fermi surface.", "Wavevectors q are in the reciprocal axes of the conventional cell.", "The values leave out spin–orbit coupling.", "The remaining notes are on the crystal's structure and ground state.", "Without a U, r²SCAN can turn an insulating oxide or halide with moments into a metal.", "r²SCAN can give a metal moments that are too large, or that the real one lacks, and can choose the wrong order."], "structure": {"cell": {"a": 4.47, "c": 9.033}, "sites": [["Pt", "2a", 0, 0, 0], ["Ga", "2a", 0, 0, 0.3331], ["Cr", "2a", 0, 0, 0.6648], ["O", "4c", 0.1914, 0.1914, 0.8257], ["O", "4c", 0.1909, 0.1909, 0.5034], ["O", "4c", 0.2016, 0.2016, 0.1682]], "relaxed_in": "r²SCAN", "starting_structure": "a calculated one from the Alexandria database"}, "values": {"conductivity_W_per_m_K": 9.3, "conductivity_by_axis_W_per_m_K": {"a": 8.7, "b": 8.7, "c": 11}, "isotopically_pure_conductivity_W_per_m_K": 9.4, "conductivity_in_100_nm_grains_W_per_m_K": 6.4, "conductivity_by_axis_within_one_100_nm_grain_W_per_m_K": {"a": 6.2, "b": 6.2, "c": 6.7}, "frequency_below_which_heat_is_carried_in_100_nm_grains_cm-1": {"50%": 101, "90%": 212}, "percent_of_heat_by_the_lowest_three_branches_in_100_nm_grains": 69, "lattice_thermal_diffusivity_mm2_per_s": 2.5, "isochoric_heat_capacity_MJ_per_m3_K": 3.76, "heat_carriers": {"median_free_path_nm": 34, "median_speed_km_per_s": 3.7, "median_lifetime_ps": 7.6, "percent_of_heat_capacity_that_carries_half_the_heat": 0.84}, "frequency_below_which_heat_is_carried_cm-1": {"50%": 83, "90%": 161}, "percent_of_heat_by_frequency_cm-1": {"0 to 50": 18, "50 to 75": 22, "75 to 100": 20, "100 to 125": 18, "125 to 150": 8, "150 to 175": 4, "175 to 200": 1, "200 to 225": 1, "225 to 250": 2, "over 250": 4}, "percent_of_heat_by_branch": {"1": 35, "2": 20, "3": 23, "4": 4, "5": 8, "6": 2, "7 to 54": 10}, "modes_that_carry_the_most_heat": [{"branch": 3, "at": "q = (1/9, 0, 1/5)", "equivalent_wavevectors": 8, "frequency_cm-1": 79, "speed_km_per_s": 7.0, "lifetime_ps": 14, "percent_of_heat": 5.4}, {"branch": 3, "at": "q = (0, 0, 1/5)", "equivalent_wavevectors": 2, "frequency_cm-1": 59, "speed_km_per_s": 7.8, "lifetime_ps": 34, "percent_of_heat": 4.5}, {"branch": 1, "at": "q = (1/9, 0, 0)", "equivalent_wavevectors": 4, "frequency_cm-1": 33, "speed_km_per_s": 3.9, "lifetime_ps": 57, "percent_of_heat": 4.3}, {"branch": 3, "at": "q = (1/9, 0, 0)", "equivalent_wavevectors": 4, "frequency_cm-1": 51, "speed_km_per_s": 6.0, "lifetime_ps": 21, "percent_of_heat": 3.8}, {"branch": 1, "at": "q = (1/9, 1/9, 1/5)", "equivalent_wavevectors": 8, "frequency_cm-1": 40, "speed_km_per_s": 3.4, "lifetime_ps": 32, "percent_of_heat": 2.7}, {"branch": 1, "at": "q = (1/9, 0, 1/5)", "equivalent_wavevectors": 8, "frequency_cm-1": 41, "speed_km_per_s": 3.7, "lifetime_ps": 24, "percent_of_heat": 2.6}, {"branch": 1, "at": "q = (2/9, 1/9, 1/5)", "equivalent_wavevectors": 16, "frequency_cm-1": 64, "speed_km_per_s": 4.2, "lifetime_ps": 11, "percent_of_heat": 2.4}, {"branch": 2, "at": "q = (1/9, 1/9, 0)", "equivalent_wavevectors": 4, "frequency_cm-1": 46, "speed_km_per_s": 3.8, "lifetime_ps": 33, "percent_of_heat": 2.0}], "heat_capacity_weighted_anharmonic_linewidth_percent_of_frequency": 2.3, "cubic_forces_at_classical_thermal_displacements_percent_of_harmonic": 18, "four_phonon_percent_of_heat_carrying_phonons_scattering": 6, "tunnelling_percent_of_conductivity": 5}, "ground_state": {"method": "r²SCAN", "program": "dft", "energy_above_hull_meV_per_atom": 37, "magnetic_order": "ferromagnetic"}, "notes_on_the_results": {"notes": ["The conductivity would be 6% higher without four-phonon scattering, and 1% higher in the relaxation-time approximation.", "Our own correction for the longest sound waves, which phono3py's mesh samples poorly, gives 13% of the conductivity.", "The grains' walls are taken to scatter every phonon. The conductivity in grains includes 0.50 W/(m K) of tunnelling, which was calculated again with the walls' scattering added to the modes' widths. The values by axis within one grain include tunnelling.", "Tunnelling isn't calculated again for the mean values without four-phonon scattering and with one isotope of each element, but is held at 0.50 W/(m K).", "By the fitted force constants, the lowest optical mode at Γ is 129 cm⁻¹, moving the atoms mostly perpendicular to c, with 62% of its kinetic energy on Pt and 28% on Ga; and the lowest mode of the waves that double the cell, at Z, is 69 cm⁻¹, moving the atoms mostly perpendicular to c, with 46% of its kinetic energy on Pt, 21% on O, 20% on Ga and 13% on Cr. A mode can be low because its atoms are heavy, so these shares needn't show which atom is held most loosely.", "A separate calculation of its harmonic spectrum, by frozen waves, found no imaginary mode at its own wavevectors.", "The remaining notes are on the crystal's structure and ground state.", "Spin–orbit coupling takes the ground state's density of states at the Fermi level from 0.08 to 0.10 per eV per atom."]}, "run_times": {"this_property": ["Drawing of randomly displaced supercells: 3 s on 4 vCPUs (AMD EPYC).", "r²SCAN single point, 82 runs (spin-polarised): from 37 s (54 atoms, 36 k-points) to 4.2 min (90 atoms, 4×4×4 k-mesh) on 16 vCPUs (AMD EPYC), summing to 2.2 h.", "phono3py and FourPhonon, phonon Boltzmann transport with three-phonon scattering and randomly sampled four-phonon processes, after a fit of force constants to given forces (18 atoms, 405 three-phonon q-points): 2.8 min on 16 vCPUs (AMD EPYC).", "Together these used 36 vCPU-hours."]}}